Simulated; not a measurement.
{"formula": "K3TlU2Se6", "space_group": "C2/m", "property": "magnetic ground state among collinear orders", "method": {"name": "r²SCAN+rVV10", "program": "dft", "known_error": "On compounds of Ce, Yb and the actinides in our tests, it told rightly whether a magnet has a net moment or is an antiferromagnet in 29 of 41, and gave moments to 30 of 43 that have no magnetic order. Its competing phases and elements may have used any of our builds. Put on one zero, their energies agreed within 0.13 meV per atom in nine of ten, but about one magnetic run in fifty ended in another state."}, "notes": ["The moments are spins alone, and a site's is that within a sphere whose radius is about 0.4 of its atom's shortest bond.", "A label such as Se1 counts that element's sites, in the structure's order.", "The values with spin–orbit coupling rest on a further run, with no atom moved and the spins started along c. All the others leave it out. A small change in an actinide's spin doesn't show that the coupling matters little.", "A partly filled 5f shell has several states in r²SCAN, and a calculation can end in one that is up to 0.1 eV per atom above the lowest, with another gap and another ranking of the magnetic orders.", "The moments on uranium are the spins alone, without the orbital moment, which opposes the spin and is usually as large or larger. The real moments on uranium, and their order, may be quite different, or they may vanish.", "r²SCAN puts the filled 5f levels of uranium too high and the empty ones too low, so the real gap may be much wider than r²SCAN's."], "caution": "Some of these results are doubtful; see the notes after them.", "values": {"magnetic_order": "ferromagnetic", "kind_of_order_is_decided_in_this_method": false, "net_moment_μB_per_formula_unit": 4.0, "magnetisation_T": 0.13, "site_moments_μB": {"U": 1.97, "Se1": -0.05, "Se2": -0.06, "Se3": -0.07}, "with_spin_orbit": {"sizes_of_spin_moments_μB": {"U": 1.82}, "net_spin_moment_μB_per_formula_unit": 3.76}, "without_it_on_the_same_k_points": {"sizes_of_spin_moments_μB": {"U": 1.97}, "net_spin_moment_μB_per_formula_unit": 4.0}, "list_of_orders_from_another_structure_or_filling": [{"order": "spins opposed in none of the U–U pairs at 4.30 Å, all at 4.38 Å and none at 7.78 Å", "energy_meV_per_magnetic_atom": -10.1}, {"order": "spins opposed in none of the U–U pairs at 4.30 Å, all at 4.38 Å and all at 7.78 Å", "energy_meV_per_magnetic_atom": -10.0}, {"order": "spins opposed in all of the U–U pairs at 4.30 Å, half at 4.38 Å and none at 7.78 Å", "energy_meV_per_magnetic_atom": -9.1}, {"order": "spins opposed in all of the U–U pairs at 4.30 Å, half at 4.38 Å and all at 7.78 Å", "energy_meV_per_magnetic_atom": -9.0}, {"order": "parallel spins", "energy_meV_per_magnetic_atom": 0}]}, "structure": {"cell": {"a": 19.234, "b": 4.317, "c": 9.143, "beta": 103.29}, "sites": [["K", "2a", 0, 0, 0], ["K", "4i", 0.3479, 0, 0.6592], ["Tl", "2c", 0, 0, 0.5], ["U", "4i", 0.3312, 0, 0.1663], ["Se", "4i", 0.1747, 0, 0.6314], ["Se", "4i", 0.177, 0, 0.0598], ["Se", "4i", 0.4746, 0, 0.2352]], "relaxed_in": "r²SCAN+rVV10", "starting_structure": "a calculated one from the Alexandria database"}, "ground_state": {"method": "r²SCAN+rVV10", "program": "dft", "energy_above_hull_meV_per_atom": 27}, "notes_on_the_results": {"notes": ["By their coarse meshes of k-points, the list's energies can be several meV off.", "The runs in the list of orders had another structure, spin state or filling of the orbitals than the ground state, so their energies don't measure the coupling of its spins.", "The magnetic order is undecided, since an order that lay near or below parallel spins in rougher runs has no final run on this structure. The values are for the lowest that has one.", "This is the lowest state found from 13 collinear starts. The list's distances and energies, per U, are from rougher runs with fewer k-points, on the structure to which parallel spins first relaxed. With the full k-points, the best other state (spins opposed in none of the pairs at 4.30 Å, all at 4.38 Å and all at 7.78 Å) lies 6.3 meV per U higher. Relaxing the crystal in its magnetic order failed or led to another order, so its structure is not its own minimum. The list leaves out further states, from −2.1 up. In the list, the state at 0 is a metal.", "Parallel spins gain 20 meV per U by a distortion that changes the crystal's symmetry, to which an opposed order led. Much of that gain may come from another filling of the f orbitals, and not from the atoms' moves.", "A distortion to a lower symmetry strains the crystal by up to 0.3%, which is averaged out in the structure that is given.", "Another order, which lay 10.1 meV per U below parallel spins in the rougher runs, has no final run on this state's structure. So their lead may be smaller."]}}